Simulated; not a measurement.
{"series": "H₂ splitting across Al–N in amorphous films", "what_changes": "the film", "about": "These values are gathered from the members' own records, and the series may have further members that aren't given here. A pair of members is compared in the methods that have both. The methods disagree on it if two put it in opposite orders, each by more than any stated margin, and it's otherwise too close to tell if one is within that margin. Signs are counted likewise. A percentage is null where the mean size is within the margin. Agreement between methods doesn't show that they're right.", "quantities": [{"quantity": "the lowest top over the free gas, in eV", "methods_and_checks": ["Plane-wave PAW DFT in VASP 6.6.1, at Γ, in periodic amorphous cells with no surface, which a learned potential quenched or annealed and DFT relaxed. The learned potential PET-MAD searched the bonds, and r²SCAN+rVV10 repeated a few. The other methods are single points at its structures. A molecule H–Y splits across a bond M–X, to give M–Y and X–H. It reacts, with no second one to help it, and energies have no zero-point term. A top is a path's highest saddle, and its barrier counts from the lowest minimum found before it, inside the film. A lowest value is among the few bonds that DFT repeated, and a typical one is a mean over about three near the potential's median. Energies over the free gas include the strain of making room in a cell of fixed volume, which a surface would spare, and which can outweigh the bonds' own energies in a dense film or for a large molecule. At a metal, Y usually ends among several cations, of which M is only one and needn't be the nearest, so a film's different bonds can give much the same products. In a silicate X may have no second Si, so that the reaction there cuts no bridge between two Si. These reactions missed our thin check against measurements: the lowest energies of reaction were about 1.1 eV (530%) too low, the measured ones lay between our lowest and typical ones, and one of three orders was wrong. In small molecules all four functionals put such tops about 0.2 eV (15%) under CCSD(T)'s, so their agreement doesn't bound the error. A typical value is also unsure by about 0.2 eV (11 to 27%), from the choice of bonds. In films with a metal, a harder search moved values by up to 0.4 eV (about half their size), and a large molecule's typical ones by far more."], "members": [{"member": "amorphous AlN", "note": "Of the 6 bonds studied, the molecule falls apart from a start with the bond already open at 2. The lowest start from which it falls apart lies about 1.0 eV over the free gas, in r²SCAN+rVV10.", "r²SCAN+rVV10": 0.75, "r²SCAN": 0.85, "rev-vdW-DF2": 0.84, "PBE0-D3(BJ)": 0.6}, {"member": "amorphous Al₃O₃N", "r²SCAN+rVV10": 1.23, "r²SCAN": 1.34, "rev-vdW-DF2": 1.31, "PBE0-D3(BJ)": 1.14}], "agreement": {"margin": 0.1, "all methods": {"on_each_member's_sign": {"agree": 2, "disagree": 0}, "on_each_pair's_order": {"agree": 1, "disagree": 0}}, "r²SCAN against r²SCAN+rVV10": {"on_each_member's_sign": {"agree": 2, "disagree": 0}, "on_each_pair's_order": {"agree": 1, "disagree": 0}, "mean_difference": 0.105, "mean_absolute_difference_as_percent_of_the_mean_size": 10.6, "mean_absolute_difference_in_changes_between_members_as_percent_of_their_mean_size": 2.1}, "rev-vdW-DF2 against r²SCAN+rVV10": {"on_each_member's_sign": {"agree": 2, "disagree": 0}, "on_each_pair's_order": {"agree": 1, "disagree": 0}, "mean_difference": 0.085, "mean_absolute_difference_as_percent_of_the_mean_size": 8.6, "mean_absolute_difference_in_changes_between_members_as_percent_of_their_mean_size": 2.1}, "PBE0-D3(BJ) against r²SCAN+rVV10": {"on_each_member's_sign": {"agree": 2, "disagree": 0}, "on_each_pair's_order": {"agree": 1, "disagree": 0}, "mean_difference": -0.12, "mean_absolute_difference_as_percent_of_the_mean_size": 12.1, "mean_absolute_difference_in_changes_between_members_as_percent_of_their_mean_size": 12.5}}}, {"quantity": "the barrier at the bond with the lowest top, in eV", "methods_and_checks": ["Plane-wave PAW DFT in VASP 6.6.1, at Γ, in periodic amorphous cells with no surface, which a learned potential quenched or annealed and DFT relaxed. The learned potential PET-MAD searched the bonds, and r²SCAN+rVV10 repeated a few. The other methods are single points at its structures. A molecule H–Y splits across a bond M–X, to give M–Y and X–H. It reacts, with no second one to help it, and energies have no zero-point term. A top is a path's highest saddle, and its barrier counts from the lowest minimum found before it, inside the film. A lowest value is among the few bonds that DFT repeated, and a typical one is a mean over about three near the potential's median. Energies over the free gas include the strain of making room in a cell of fixed volume, which a surface would spare, and which can outweigh the bonds' own energies in a dense film or for a large molecule. At a metal, Y usually ends among several cations, of which M is only one and needn't be the nearest, so a film's different bonds can give much the same products. In a silicate X may have no second Si, so that the reaction there cuts no bridge between two Si. These reactions missed our thin check against measurements: the lowest energies of reaction were about 1.1 eV (530%) too low, the measured ones lay between our lowest and typical ones, and one of three orders was wrong. In small molecules all four functionals put such tops about 0.2 eV (15%) under CCSD(T)'s, so their agreement doesn't bound the error. A typical value is also unsure by about 0.2 eV (11 to 27%), from the choice of bonds. In films with a metal, a harder search moved values by up to 0.4 eV (about half their size), and a large molecule's typical ones by far more."], "members": [{"member": "amorphous AlN", "note": "Of the 6 bonds studied, the molecule falls apart from a start with the bond already open at 2.", "r²SCAN+rVV10": 0.32, "r²SCAN": 0.31, "rev-vdW-DF2": 0.4, "PBE0-D3(BJ)": 0.34}, {"member": "amorphous Al₃O₃N", "r²SCAN+rVV10": 0.56, "r²SCAN": 0.56, "rev-vdW-DF2": 0.58, "PBE0-D3(BJ)": 0.58}], "agreement": {"margin": 0.1, "all methods": {"on_each_member's_sign": {"agree": 2, "disagree": 0}, "on_each_pair's_order": {"agree": 1, "disagree": 0}}, "r²SCAN against r²SCAN+rVV10": {"on_each_member's_sign": {"agree": 2, "disagree": 0}, "on_each_pair's_order": {"agree": 1, "disagree": 0}, "mean_difference": -0.005, "mean_absolute_difference_as_percent_of_the_mean_size": 1.1, "mean_absolute_difference_in_changes_between_members_as_percent_of_their_mean_size": 4.2}, "rev-vdW-DF2 against r²SCAN+rVV10": {"on_each_member's_sign": {"agree": 2, "disagree": 0}, "on_each_pair's_order": {"agree": 1, "disagree": 0}, "mean_difference": 0.05, "mean_absolute_difference_as_percent_of_the_mean_size": 11.4, "mean_absolute_difference_in_changes_between_members_as_percent_of_their_mean_size": 25.0}, "PBE0-D3(BJ) against r²SCAN+rVV10": {"on_each_member's_sign": {"agree": 2, "disagree": 0}, "on_each_pair's_order": {"agree": 1, "disagree": 0}, "mean_difference": 0.02, "mean_absolute_difference_as_percent_of_the_mean_size": 4.5, "mean_absolute_difference_in_changes_between_members_as_percent_of_their_mean_size": 0.0}}}, {"quantity": "the lowest energy of reaction, in eV", "methods_and_checks": ["Plane-wave PAW DFT in VASP 6.6.1, at Γ, in periodic amorphous cells with no surface, which a learned potential quenched or annealed and DFT relaxed. The learned potential PET-MAD searched the bonds, and r²SCAN+rVV10 repeated a few. The other methods are single points at its structures. A molecule H–Y splits across a bond M–X, to give M–Y and X–H. It reacts, with no second one to help it, and energies have no zero-point term. A top is a path's highest saddle, and its barrier counts from the lowest minimum found before it, inside the film. A lowest value is among the few bonds that DFT repeated, and a typical one is a mean over about three near the potential's median. Energies over the free gas include the strain of making room in a cell of fixed volume, which a surface would spare, and which can outweigh the bonds' own energies in a dense film or for a large molecule. At a metal, Y usually ends among several cations, of which M is only one and needn't be the nearest, so a film's different bonds can give much the same products. In a silicate X may have no second Si, so that the reaction there cuts no bridge between two Si. These reactions missed our thin check against measurements: the lowest energies of reaction were about 1.1 eV (530%) too low, the measured ones lay between our lowest and typical ones, and one of three orders was wrong. In small molecules all four functionals put such tops about 0.2 eV (15%) under CCSD(T)'s, so their agreement doesn't bound the error. A typical value is also unsure by about 0.2 eV (11 to 27%), from the choice of bonds. In films with a metal, a harder search moved values by up to 0.4 eV (about half their size), and a large molecule's typical ones by far more."], "members": [{"member": "amorphous AlN", "note": "M and X stay bonded.", "r²SCAN+rVV10": -0.97, "r²SCAN": -0.87, "rev-vdW-DF2": -0.77, "PBE0-D3(BJ)": -1.2}, {"member": "amorphous Al₃O₃N", "r²SCAN+rVV10": 0.02, "r²SCAN": 0.11, "rev-vdW-DF2": 0.26, "PBE0-D3(BJ)": -0.16}], "agreement": {"margin": 0.1, "all methods": {"on_each_member's_sign": {"agree": 1, "disagree": 1}, "on_each_pair's_order": {"agree": 1, "disagree": 0}}, "r²SCAN against r²SCAN+rVV10": {"on_each_member's_sign": {"agree": 1, "disagree": 0, "too_close_to_tell": 1}, "on_each_pair's_order": {"agree": 1, "disagree": 0}, "mean_difference": 0.095, "mean_absolute_difference_as_percent_of_the_mean_size": 19.2, "mean_absolute_difference_in_changes_between_members_as_percent_of_their_mean_size": 1.0}, "rev-vdW-DF2 against r²SCAN+rVV10": {"on_each_member's_sign": {"agree": 1, "disagree": 0, "too_close_to_tell": 1}, "on_each_pair's_order": {"agree": 1, "disagree": 0}, "mean_difference": 0.22, "mean_absolute_difference_as_percent_of_the_mean_size": 44.4, "mean_absolute_difference_in_changes_between_members_as_percent_of_their_mean_size": 4.0}, "PBE0-D3(BJ) against r²SCAN+rVV10": {"on_each_member's_sign": {"agree": 1, "disagree": 0, "too_close_to_tell": 1}, "on_each_pair's_order": {"agree": 1, "disagree": 0}, "mean_difference": -0.205, "mean_absolute_difference_as_percent_of_the_mean_size": 41.4, "mean_absolute_difference_in_changes_between_members_as_percent_of_their_mean_size": 5.1}}}, {"quantity": "a typical top over the free gas, in eV", "methods_and_checks": ["Plane-wave PAW DFT in VASP 6.6.1, at Γ, in periodic amorphous cells with no surface, which a learned potential quenched or annealed and DFT relaxed. The learned potential PET-MAD searched the bonds, and r²SCAN+rVV10 repeated a few. The other methods are single points at its structures. A molecule H–Y splits across a bond M–X, to give M–Y and X–H. It reacts, with no second one to help it, and energies have no zero-point term. A top is a path's highest saddle, and its barrier counts from the lowest minimum found before it, inside the film. A lowest value is among the few bonds that DFT repeated, and a typical one is a mean over about three near the potential's median. Energies over the free gas include the strain of making room in a cell of fixed volume, which a surface would spare, and which can outweigh the bonds' own energies in a dense film or for a large molecule. At a metal, Y usually ends among several cations, of which M is only one and needn't be the nearest, so a film's different bonds can give much the same products. In a silicate X may have no second Si, so that the reaction there cuts no bridge between two Si. These reactions missed our thin check against measurements: the lowest energies of reaction were about 1.1 eV (530%) too low, the measured ones lay between our lowest and typical ones, and one of three orders was wrong. In small molecules all four functionals put such tops about 0.2 eV (15%) under CCSD(T)'s, so their agreement doesn't bound the error. A typical value is also unsure by about 0.2 eV (11 to 27%), from the choice of bonds. In films with a metal, a harder search moved values by up to 0.4 eV (about half their size), and a large molecule's typical ones by far more."], "members": [{"member": "amorphous AlN", "note": "It's over 2 bonds. The potential found a path of this reaction's own at only 12 of 24 random bonds. Of the 3 typical bonds studied, the molecule falls apart from a start with the bond already open at 1. M and X stay bonded at 1 of them.", "r²SCAN+rVV10": 2.42, "r²SCAN": 2.52, "rev-vdW-DF2": 2.47, "PBE0-D3(BJ)": 2.23}, {"member": "amorphous Al₃O₃N", "note": "It's over 3 bonds. M and X stay bonded at 2 of them.", "r²SCAN+rVV10": 2.72, "r²SCAN": 2.85, "rev-vdW-DF2": 2.7, "PBE0-D3(BJ)": 2.61}], "agreement": {"margin": 0.1, "all methods": {"on_each_member's_sign": {"agree": 2, "disagree": 0}, "on_each_pair's_order": {"agree": 1, "disagree": 0}}, "r²SCAN against r²SCAN+rVV10": {"on_each_member's_sign": {"agree": 2, "disagree": 0}, "on_each_pair's_order": {"agree": 1, "disagree": 0}, "mean_difference": 0.115, "mean_absolute_difference_as_percent_of_the_mean_size": 4.5, "mean_absolute_difference_in_changes_between_members_as_percent_of_their_mean_size": 10.0}, "rev-vdW-DF2 against r²SCAN+rVV10": {"on_each_member's_sign": {"agree": 2, "disagree": 0}, "on_each_pair's_order": {"agree": 1, "disagree": 0}, "mean_difference": 0.015, "mean_absolute_difference_as_percent_of_the_mean_size": 1.4, "mean_absolute_difference_in_changes_between_members_as_percent_of_their_mean_size": 23.3}, "PBE0-D3(BJ) against r²SCAN+rVV10": {"on_each_member's_sign": {"agree": 2, "disagree": 0}, "on_each_pair's_order": {"agree": 1, "disagree": 0}, "mean_difference": -0.15, "mean_absolute_difference_as_percent_of_the_mean_size": 5.8, "mean_absolute_difference_in_changes_between_members_as_percent_of_their_mean_size": 26.7}}}, {"quantity": "a typical energy of reaction, in eV", "methods_and_checks": ["Plane-wave PAW DFT in VASP 6.6.1, at Γ, in periodic amorphous cells with no surface, which a learned potential quenched or annealed and DFT relaxed. The learned potential PET-MAD searched the bonds, and r²SCAN+rVV10 repeated a few. The other methods are single points at its structures. A molecule H–Y splits across a bond M–X, to give M–Y and X–H. It reacts, with no second one to help it, and energies have no zero-point term. A top is a path's highest saddle, and its barrier counts from the lowest minimum found before it, inside the film. A lowest value is among the few bonds that DFT repeated, and a typical one is a mean over about three near the potential's median. Energies over the free gas include the strain of making room in a cell of fixed volume, which a surface would spare, and which can outweigh the bonds' own energies in a dense film or for a large molecule. At a metal, Y usually ends among several cations, of which M is only one and needn't be the nearest, so a film's different bonds can give much the same products. In a silicate X may have no second Si, so that the reaction there cuts no bridge between two Si. These reactions missed our thin check against measurements: the lowest energies of reaction were about 1.1 eV (530%) too low, the measured ones lay between our lowest and typical ones, and one of three orders was wrong. In small molecules all four functionals put such tops about 0.2 eV (15%) under CCSD(T)'s, so their agreement doesn't bound the error. A typical value is also unsure by about 0.2 eV (11 to 27%), from the choice of bonds. In films with a metal, a harder search moved values by up to 0.4 eV (about half their size), and a large molecule's typical ones by far more."], "members": [{"member": "amorphous AlN", "note": "It's over 3 bonds. The potential found a path of this reaction's own at only 12 of 24 random bonds. M and X stay bonded at 1 of them. A doubt at one of them: With the gas taken from the path's start, the film relaxes to a form 0.19 eV over its first, so energies over the bare film may be too high by as much.", "r²SCAN+rVV10": 1.02, "r²SCAN": 1.12, "rev-vdW-DF2": 1.09, "PBE0-D3(BJ)": 0.75}, {"member": "amorphous Al₃O₃N", "note": "It's over 3 bonds. M and X stay bonded at 2 of them.", "r²SCAN+rVV10": 1.89, "r²SCAN": 2.01, "rev-vdW-DF2": 1.91, "PBE0-D3(BJ)": 1.71}], "agreement": {"margin": 0.1, "all methods": {"on_each_member's_sign": {"agree": 2, "disagree": 0}, "on_each_pair's_order": {"agree": 1, "disagree": 0}}, "r²SCAN against r²SCAN+rVV10": {"on_each_member's_sign": {"agree": 2, "disagree": 0}, "on_each_pair's_order": {"agree": 1, "disagree": 0}, "mean_difference": 0.11, "mean_absolute_difference_as_percent_of_the_mean_size": 7.6, "mean_absolute_difference_in_changes_between_members_as_percent_of_their_mean_size": 2.3}, "rev-vdW-DF2 against r²SCAN+rVV10": {"on_each_member's_sign": {"agree": 2, "disagree": 0}, "on_each_pair's_order": {"agree": 1, "disagree": 0}, "mean_difference": 0.045, "mean_absolute_difference_as_percent_of_the_mean_size": 3.1, "mean_absolute_difference_in_changes_between_members_as_percent_of_their_mean_size": 5.7}, "PBE0-D3(BJ) against r²SCAN+rVV10": {"on_each_member's_sign": {"agree": 2, "disagree": 0}, "on_each_pair's_order": {"agree": 1, "disagree": 0}, "mean_difference": -0.225, "mean_absolute_difference_as_percent_of_the_mean_size": 15.5, "mean_absolute_difference_in_changes_between_members_as_percent_of_their_mean_size": 10.3}}}]}